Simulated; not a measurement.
{"series": "Responses to fields and strains: ZrO2 with 2 Si on cation sites, in a cell of 32 formula units, as a (001) film", "what_changes": "the strain", "about": "These values are gathered from the members' own records, and the series may have further members that aren't given here. A pair of members is compared in the methods that have both. The methods disagree on it if two put it in opposite orders, each by more than any stated margin, and it's otherwise too close to tell if one is within that margin. Signs are counted likewise. A percentage is null where the mean size is within the margin. Agreement between methods doesn't show that they're right.", "quantities": [{"quantity": "the polar phase's static permittivity normal to the film", "methods_and_checks": ["DFT, for one domain at 0 K, from structures that the learned potential PET-MAD proposed. Each functional has its own relaxations. Against measurements, the static permittivity of stress-free cells in r²SCAN+rVV10 had errors of −31 to +145% (8 values) in HfO2 and its alloys and −11 to +27% (6 values) in ZrO2 and its alloys."], "members": [{"member": "-3%", "r²SCAN+rVV10": 27.4, "r²SCAN": 28.3, "PBEsol": 28.1, "LDA": 26.4}, {"member": "-2%", "r²SCAN+rVV10": 32.5, "r²SCAN": 32.6, "PBEsol": 39.5, "LDA": 42.2}, {"member": "-1%", "r²SCAN+rVV10": 31.4, "PBEsol": 31.7, "LDA": 31.1}, {"member": "0%", "note": "No value in r²SCAN+rVV10. It distorted past our own limits for counting it as that phase, or changed its variant."}, {"member": "1%", "note": "No value in r²SCAN+rVV10. It distorted past our own limits for counting it as that phase, or changed its variant."}, {"member": "2%", "note": "No value in r²SCAN+rVV10. It distorted past our own limits for counting it as that phase, or changed its variant."}, {"member": "3%", "note": "No value in r²SCAN+rVV10. It relaxed to a structure nearer to the monoclinic phase."}], "agreement": {"margin": 0.3, "all methods": {"on_each_member's_sign": {"agree": 3, "disagree": 0}, "on_each_pair's_order": {"agree": 3, "disagree": 0}}, "PBEsol against r²SCAN+rVV10": {"on_each_member's_sign": {"agree": 3, "disagree": 0}, "on_each_pair's_order": {"agree": 3, "disagree": 0}, "mean_difference": 2.67, "mean_absolute_difference_as_percent_of_the_mean_size": 8.8, "mean_absolute_difference_in_changes_between_members_as_percent_of_their_mean_size": 131.4}, "LDA against r²SCAN+rVV10": {"on_each_member's_sign": {"agree": 3, "disagree": 0}, "on_each_pair's_order": {"agree": 3, "disagree": 0}, "mean_difference": 2.8, "mean_absolute_difference_as_percent_of_the_mean_size": 12.0, "mean_absolute_difference_in_changes_between_members_as_percent_of_their_mean_size": 209.8}, "r²SCAN against r²SCAN+rVV10": {"on_each_member's_sign": {"agree": 2, "disagree": 0}, "on_each_pair's_order": {"agree": 1, "disagree": 0}, "mean_difference": 0.5, "mean_absolute_difference_as_percent_of_the_mean_size": 1.7, "mean_absolute_difference_in_changes_between_members_as_percent_of_their_mean_size": 15.7}}}, {"quantity": "the polar phase's e33, in C/m²", "methods_and_checks": ["DFT, for one domain at 0 K, from structures that the learned potential PET-MAD proposed. Each functional has its own relaxations. Signs are for an axis along the polarisation, as counted from the fluorite structure. This quantity wasn't checked against measurements in HfO2 or ZrO2."], "members": [{"member": "-3%", "r²SCAN+rVV10": 0.01, "r²SCAN": 0.32, "PBEsol": 0.09, "LDA": -0.4}, {"member": "-2%", "r²SCAN+rVV10": -1.16, "r²SCAN": -1.01, "PBEsol": -1.54, "LDA": -1.96}, {"member": "-1%", "r²SCAN+rVV10": -1.37, "PBEsol": -1.28, "LDA": -1.41}, {"member": "0%", "note": "No value in r²SCAN+rVV10. It distorted past our own limits for counting it as that phase, or changed its variant."}, {"member": "1%", "note": "No value in r²SCAN+rVV10. It distorted past our own limits for counting it as that phase, or changed its variant."}, {"member": "2%", "note": "No value in r²SCAN+rVV10. It distorted past our own limits for counting it as that phase, or changed its variant."}, {"member": "3%", "note": "No value in r²SCAN+rVV10. It relaxed to a structure nearer to the monoclinic phase."}], "agreement": {"margin": 0.015, "all methods": {"on_each_member's_sign": {"agree": 2, "disagree": 1}, "on_each_pair's_order": {"agree": 2, "disagree": 1}}, "PBEsol against r²SCAN+rVV10": {"on_each_member's_sign": {"agree": 2, "disagree": 0, "too_close_to_tell": 1}, "on_each_pair's_order": {"agree": 2, "disagree": 1}, "mean_difference": -0.07, "mean_absolute_difference_as_percent_of_the_mean_size": 21.7, "mean_absolute_difference_in_changes_between_members_as_percent_of_their_mean_size": 34.1}, "LDA against r²SCAN+rVV10": {"on_each_member's_sign": {"agree": 2, "disagree": 0, "too_close_to_tell": 1}, "on_each_pair's_order": {"agree": 2, "disagree": 1}, "mean_difference": -0.417, "mean_absolute_difference_as_percent_of_the_mean_size": 49.2, "mean_absolute_difference_in_changes_between_members_as_percent_of_their_mean_size": 55.1}, "r²SCAN against r²SCAN+rVV10": {"on_each_member's_sign": {"agree": 1, "disagree": 0, "too_close_to_tell": 1}, "on_each_pair's_order": {"agree": 1, "disagree": 0}, "mean_difference": 0.23, "mean_absolute_difference_as_percent_of_the_mean_size": 39.3, "mean_absolute_difference_in_changes_between_members_as_percent_of_their_mean_size": 13.7}}}, {"quantity": "the polar phase's d33 with its plane clamped, in pm/V", "methods_and_checks": ["DFT, for one domain at 0 K, from structures that the learned potential PET-MAD proposed. Each functional has its own relaxations. Signs are for an axis along the polarisation, as counted from the fluorite structure. This quantity wasn't checked against measurements in HfO2 or ZrO2."], "members": [{"member": "-3%", "r²SCAN+rVV10": 0.01, "r²SCAN": 0.96, "PBEsol": 0.25, "LDA": -1.1}, {"member": "-2%", "r²SCAN+rVV10": -2.94, "r²SCAN": -2.62, "PBEsol": -3.91, "LDA": -4.82}, {"member": "-1%", "r²SCAN+rVV10": -3.68, "PBEsol": -3.62, "LDA": -3.69}, {"member": "0%", "note": "No value in r²SCAN+rVV10. It distorted past our own limits for counting it as that phase, or changed its variant."}, {"member": "1%", "note": "No value in r²SCAN+rVV10. It distorted past our own limits for counting it as that phase, or changed its variant."}, {"member": "2%", "note": "No value in r²SCAN+rVV10. It distorted past our own limits for counting it as that phase, or changed its variant."}, {"member": "3%", "note": "No value in r²SCAN+rVV10. It relaxed to a structure nearer to the monoclinic phase."}], "agreement": {"margin": 0.05, "all methods": {"on_each_member's_sign": {"agree": 2, "disagree": 1}, "on_each_pair's_order": {"agree": 2, "disagree": 1}}, "PBEsol against r²SCAN+rVV10": {"on_each_member's_sign": {"agree": 2, "disagree": 0, "too_close_to_tell": 1}, "on_each_pair's_order": {"agree": 2, "disagree": 1}, "mean_difference": -0.223, "mean_absolute_difference_as_percent_of_the_mean_size": 19.2, "mean_absolute_difference_in_changes_between_members_as_percent_of_their_mean_size": 32.8}, "LDA against r²SCAN+rVV10": {"on_each_member's_sign": {"agree": 2, "disagree": 0, "too_close_to_tell": 1}, "on_each_pair's_order": {"agree": 2, "disagree": 1}, "mean_difference": -1.0, "mean_absolute_difference_as_percent_of_the_mean_size": 45.2, "mean_absolute_difference_in_changes_between_members_as_percent_of_their_mean_size": 50.7}, "r²SCAN against r²SCAN+rVV10": {"on_each_member's_sign": {"agree": 1, "disagree": 0, "too_close_to_tell": 1}, "on_each_pair's_order": {"agree": 1, "disagree": 0}, "mean_difference": 0.635, "mean_absolute_difference_as_percent_of_the_mean_size": 43.1, "mean_absolute_difference_in_changes_between_members_as_percent_of_their_mean_size": 21.4}}}, {"quantity": "the monoclinic phase's static permittivity normal to the film, with its long axis (when stress-free) along the film's normal and its twofold axis in the film's plane", "methods_and_checks": ["DFT, for one domain at 0 K, from structures that the learned potential PET-MAD proposed. Each functional has its own relaxations. Against measurements, the static permittivity of stress-free cells in r²SCAN+rVV10 had errors of −31 to +145% (8 values) in HfO2 and its alloys and −11 to +27% (6 values) in ZrO2 and its alloys."], "members": [{"member": "-3%", "r²SCAN+rVV10": 16.0, "r²SCAN": 16.2, "PBEsol": 16.9, "LDA": 15.9}, {"member": "-2%", "note": "In every method the monoclinic cell lies 31 to 33% of the way from the pure phase to the tetragonal phase, so its permittivity can be far from an undistorted one's.", "r²SCAN+rVV10": 17.2, "r²SCAN": 17.6, "PBEsol": 18.2, "LDA": 17.4}, {"member": "-1%", "note": "In every method the monoclinic cell lies 26 to 29% of the way from the pure phase to the tetragonal phase, so its permittivity can be far from an undistorted one's.", "r²SCAN+rVV10": 17.1, "r²SCAN": 17.5, "PBEsol": 17.8, "LDA": 17.0}, {"member": "0%", "r²SCAN+rVV10": 17.1, "r²SCAN": 17.5, "PBEsol": 17.8, "LDA": 16.8}], "agreement": {"margin": 0.2, "all methods": {"on_each_member's_sign": {"agree": 4, "disagree": 0}, "on_each_pair's_order": {"agree": 3, "disagree": 0, "too_close_to_tell": 3}}, "r²SCAN against r²SCAN+rVV10": {"on_each_member's_sign": {"agree": 4, "disagree": 0}, "on_each_pair's_order": {"agree": 3, "disagree": 0, "too_close_to_tell": 3}, "mean_difference": 0.35, "mean_absolute_difference_as_percent_of_the_mean_size": 2.1, "mean_absolute_difference_in_changes_between_members_as_percent_of_their_mean_size": 16.7}, "PBEsol against r²SCAN+rVV10": {"on_each_member's_sign": {"agree": 4, "disagree": 0}, "on_each_pair's_order": {"agree": 3, "disagree": 0, "too_close_to_tell": 3}, "mean_difference": 0.825, "mean_absolute_difference_as_percent_of_the_mean_size": 4.9, "mean_absolute_difference_in_changes_between_members_as_percent_of_their_mean_size": 30.6}, "LDA against r²SCAN+rVV10": {"on_each_member's_sign": {"agree": 4, "disagree": 0}, "on_each_pair's_order": {"agree": 3, "disagree": 0, "too_close_to_tell": 3}, "mean_difference": -0.075, "mean_absolute_difference_as_percent_of_the_mean_size": 1.0, "mean_absolute_difference_in_changes_between_members_as_percent_of_their_mean_size": 41.7}}}, {"quantity": "the tetragonal phase's static permittivity normal to the film, with its fourfold axis in the film's plane", "methods_and_checks": ["DFT, for one domain at 0 K, from structures that the learned potential PET-MAD proposed. Each functional has its own relaxations. Against measurements, the static permittivity of stress-free cells in r²SCAN+rVV10 had errors of −31 to +145% (8 values) in HfO2 and its alloys and −11 to +27% (6 values) in ZrO2 and its alloys."], "members": [{"member": "-2%", "r²SCAN+rVV10": 42.6, "r²SCAN": 44.1, "PBEsol": 45.2, "LDA": 39.4}, {"member": "-1%", "note": "In r²SCAN+rVV10, r²SCAN and PBEsol the tetragonal cell has distorted with the cell's own period, and only 53% of the Hf and Zr that could have eight bonds keep them. That can halve its permittivity. The other methods are in a less distorted form.", "r²SCAN+rVV10": 39.7, "r²SCAN": 42.8, "PBEsol": 41.7, "LDA": 38.8}, {"member": "0%", "note": "In every method the tetragonal cell has distorted with the cell's own period, and only 53% of the Hf and Zr that could have eight bonds keep them. That can halve its permittivity.", "r²SCAN+rVV10": 41.2, "r²SCAN": 46.8, "PBEsol": 45.1, "LDA": 36.9}, {"member": "1%", "note": "In every method the tetragonal cell has distorted with the cell's own period, and only 37 to 53% of the Hf and Zr that could have eight bonds keep them. That can halve its permittivity.", "r²SCAN+rVV10": 44.9, "PBEsol": 37.8, "LDA": 42.5}, {"member": "2%", "note": "In every method the tetragonal cell has distorted with the cell's own period, and only 10% of the Hf and Zr that could have eight bonds keep them. That can halve its permittivity.", "r²SCAN+rVV10": 30.5, "LDA": 26.0}], "agreement": {"margin": 0.4, "all methods": {"on_each_member's_sign": {"agree": 5, "disagree": 0}, "on_each_pair's_order": {"agree": 5, "disagree": 5}}, "LDA against r²SCAN+rVV10": {"on_each_member's_sign": {"agree": 5, "disagree": 0}, "on_each_pair's_order": {"agree": 9, "disagree": 1}, "mean_difference": -3.06, "mean_absolute_difference_as_percent_of_the_mean_size": 7.7, "mean_absolute_difference_in_changes_between_members_as_percent_of_their_mean_size": 28.7}, "PBEsol against r²SCAN+rVV10": {"on_each_member's_sign": {"agree": 4, "disagree": 0}, "on_each_pair's_order": {"agree": 2, "disagree": 3, "too_close_to_tell": 1}, "mean_difference": 0.35, "mean_absolute_difference_as_percent_of_the_mean_size": 9.3, "mean_absolute_difference_in_changes_between_members_as_percent_of_their_mean_size": 197.6}, "r²SCAN against r²SCAN+rVV10": {"on_each_member's_sign": {"agree": 3, "disagree": 0}, "on_each_pair's_order": {"agree": 2, "disagree": 1}, "mean_difference": 3.4, "mean_absolute_difference_as_percent_of_the_mean_size": 8.3, "mean_absolute_difference_in_changes_between_members_as_percent_of_their_mean_size": 141.4}}}, {"quantity": "the monoclinic phase's static permittivity normal to the film, with its long axis (when stress-free) in the film's plane and its twofold axis in the film's plane", "methods_and_checks": ["DFT, for one domain at 0 K, from structures that the learned potential PET-MAD proposed. Each functional has its own relaxations. Against measurements, the static permittivity of stress-free cells in r²SCAN+rVV10 had errors of −31 to +145% (8 values) in HfO2 and its alloys and −11 to +27% (6 values) in ZrO2 and its alloys."], "members": [{"member": "1%", "r²SCAN+rVV10": 21.0, "r²SCAN": 21.5, "PBEsol": 21.9, "LDA": 20.7}, {"member": "2%", "r²SCAN+rVV10": 21.1, "r²SCAN": 21.5, "PBEsol": 21.9, "LDA": 20.7}, {"member": "3%", "r²SCAN+rVV10": 20.8, "r²SCAN": 21.2, "PBEsol": 21.7, "LDA": 20.5}], "agreement": {"margin": 0.2, "all methods": {"on_each_member's_sign": {"agree": 3, "disagree": 0}, "on_each_pair's_order": {"agree": 0, "disagree": 0, "too_close_to_tell": 3}}, "r²SCAN against r²SCAN+rVV10": {"on_each_member's_sign": {"agree": 3, "disagree": 0}, "on_each_pair's_order": {"agree": 1, "disagree": 0, "too_close_to_tell": 2}, "mean_difference": 0.433, "mean_absolute_difference_as_percent_of_the_mean_size": 2.1, "mean_absolute_difference_in_changes_between_members_as_percent_of_their_mean_size": 33.3}, "PBEsol against r²SCAN+rVV10": {"on_each_member's_sign": {"agree": 3, "disagree": 0}, "on_each_pair's_order": {"agree": 0, "disagree": 0, "too_close_to_tell": 3}, "mean_difference": 0.867, "mean_absolute_difference_as_percent_of_the_mean_size": 4.1, "mean_absolute_difference_in_changes_between_members_as_percent_of_their_mean_size": 33.3}, "LDA against r²SCAN+rVV10": {"on_each_member's_sign": {"agree": 3, "disagree": 0}, "on_each_pair's_order": {"agree": 0, "disagree": 0, "too_close_to_tell": 3}, "mean_difference": -0.333, "mean_absolute_difference_as_percent_of_the_mean_size": 1.6, "mean_absolute_difference_in_changes_between_members_as_percent_of_their_mean_size": 33.3}}}]}